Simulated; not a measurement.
{"formula": "YNi4In", "space_group": "F-43m", "property": "plasma frequency and Fermi velocity", "method": {"name": "r²SCAN", "program": "The DFT code and BoltzTraP2 26.3.1", "known_error": "In our tests on 28 metals, its plasma frequencies missed the measured ones by 13% in the median and were mostly too high, most of all in the magnets Fe and FeSn, at 1.7 and 2.6 times the measured."}, "notes": ["BoltzTraP2 interpolated the bands from 220 irreducible k-points. The sums over the Fermi surface are at 300 K, without spin–orbit coupling. The plasma frequency is Drude's, unscreened. All electrons are taken to have one mean free path λ, which isn't calculated. Correlations that make electrons heavier are left out."], "values": {"plasma_frequency_eV": 3.2, "rms_fermi_velocity_1e5_m_per_s": 2.87, "resistivity_times_mean_free_path_1e-16_ohm_m2": 14.3}, "structure": {"cell": {"a": 6.989}, "sites": [["Y", "4a", 0, 0, 0], ["Ni", "16e", 0.6238, 0.6238, 0.6238], ["In", "4c", 0.25, 0.25, 0.25]], "relaxed_in": "r²SCAN", "starting_structure": "a calculated one from the Materials Cloud three-dimensional crystals database, as copied in the data set Massive Atomic Diversity"}, "ground_state": {"method": "r²SCAN", "program": "dft", "energy_above_hull_meV_per_atom": 0, "magnetic_order": "none"}, "run_times": {"this_property": ["r²SCAN single point with band energies, 5 runs (6 atoms, 8×8×8 k-mesh): from 14 s (bands at 45 k-points) to 49 s (bands at 320 k-points) on 4 vCPUs (AMD EPYC), summing to 2.0 min.", "BoltzTraP2, band interpolation and Boltzmann transport, 3 runs (6 atoms, 4 bands): from 3 s (45 irreducible k-points) to 3 s (220 irreducible k-points) on 4 vCPUs (AMD EPYC), summing to 9 s.", "Together these used 8.5 vCPU-minutes."]}}